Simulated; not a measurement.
{"formula": "HfNi4Zn8", "space_group": "I4/mmm", "property": "relaxed structure and formation energy", "method": {"name": "r²SCAN", "program": "dft", "known_error": "On alloys and other crystals with few anions or none in our tests, it missed measured formation enthalpies by 0.05 eV per atom and volumes by 1.5% on average. Its competing phases and elements may have used any of our builds. Put on one zero, their energies agreed within 0.13 meV per atom in nine of ten, but about one magnetic run in fifty ended in another state."}, "notes": ["A learned potential took the relaxation's first steps, and DFT finished it. No distortion of lower symmetry was looked for, except any that an order of spins or orbitals brings, so the crystal may be unstable against one.", "The values with spin–orbit coupling rest on a further run, with no atom moved. All the others leave it out.", "The hull is built from a list of measured and predicted phases of these elements, in the same method. Most of those were relaxed by a learned potential and then loosely by DFT, which in a few left the potential's cell as it was.", "In our tests the cohesive energies of 22 transition metals missed by 0.4 eV per atom on average, and a compound carries its elements' errors in proportion.", "The states at the Fermi level are averaged over about 0.1 eV.", "A label such as Zn1 counts that element's sites, in the structure's order.", "The formation energy is relative to hcp Hf, ferromagnetic fcc Ni and hcp Zn.", "Our list of phases has no other structure of this formula, so none was compared."], "structure": {"cell": {"a": 8.326, "c": 4.95}, "sites": [["Hf", "2a", 0, 0, 0], ["Ni", "8f", 0.25, 0.25, 0.25], ["Zn", "8i", 0.3401, 0, 0], ["Zn", "8j", 0.2828, 0.5, 0]], "relaxed_in": "r²SCAN", "before_relaxation": {"source": "a guess, made by putting other elements into a known structure and scaling its cell", "space_group": "I4/mmm", "cell": {"a": 8.449, "c": 5.019}, "sites": [["Hf", "2a", 0, 0, 0], ["Ni", "8f", 0.25, 0.25, 0.25], ["Zn", "8i", 0.3388, 0, 0], ["Zn", "8j", 0.2827, 0.5, 0]]}}, "values": {"formation_energy_eV_per_atom": -0.245, "energy_above_hull_meV_per_atom": 26, "cohesive_energy_eV_per_atom": 3.07, "band_gap_eV": 0.0, "states_at_fermi_level_per_eV_per_atom": 0.49, "unenhanced_sommerfeld_coefficient_mJ_per_K2_per_mol_of_atoms": 1.14, "density_g_per_cm3": 9.06, "volume_Å3_per_atom": 13.2, "magnetic_order": "none", "formation_energy_with_spin_orbit_eV_per_atom": -0.245, "band_gap_with_spin_orbit_eV": 0.0, "states_at_fermi_level_with_spin_orbit_per_eV_per_atom": 0.48, "dimensions_of_bonding": 3, "is_polar": false, "nearest_neighbours_Å": {"Ni–Zn": 2.44, "Hf–Zn": 2.83}, "neighbours": {"Hf": "12 Zn (4 at 2.83 and 8 at 3.07 Å) and 8 Ni at 3.19 Å", "Ni": "8 Zn (4 at 2.44 and 4 at 2.54 Å), 2 Ni at 2.47 Å and 2 Hf at 3.19 Å [icosahedron]", "Zn1": "4 Ni at 2.54 Å, 9 Zn (5 at 2.66 to 2.70 and 4 at 3.11 Å) and 1 Hf at 2.83 Å", "Zn2": "4 Ni at 2.44 Å, 6 Zn (2 at 2.56, 2 at 2.68 and 2 at 2.70 Å) and 2 Hf at 3.07 Å [distorted icosahedron]"}, "lowest_mixture_of_other_formulas": [{"formula": "Ni16Zn53", "space_group": "Cmce", "share_of_atoms": 0.701, "formation_energy_eV_per_atom": -0.201, "structure_is_from": "the Materials Project"}, {"formula": "HfNi2Zn", "space_group": "P6_3/mmc", "share_of_atoms": 0.273, "formation_energy_eV_per_atom": -0.435, "structure_is_from": "OQMD"}, {"formula": "HfNiZn", "space_group": "P-62m", "share_of_atoms": 0.026, "formation_energy_eV_per_atom": -0.44, "structure_is_from": "Alexandria"}], "energy_above_that_mixture_meV_per_atom": 26}, "notes_on_the_results": {"notes": ["No lower state came from starting with parallel spins."]}, "run_times": {"relaxation_and_ground_state": ["The learned potential PET-OMat, first guess at the structure, which DFT may not use (13 atoms): 9 s on 4 vCPUs (AMD EPYC).", "r²SCAN single point, 5 runs (13 atoms): from 20 s (180 k-points, light settings) to 45 s (500 k-points) on 4 vCPUs (Intel Xeon), summing to 2.9 min.", "r²SCAN relaxation (13 atoms, 256 k-points, 5 steps): 13 s on 16 vCPUs (Intel Xeon).", "r²SCAN single point with band energies (13 atoms, 256 k-points, bands at 140 k-points): 15 s on 16 vCPUs (Intel Xeon).", "r²SCAN single point with density of states (13 atoms, 6×6×6 k-mesh, 12×12×12 k-mesh for the density of states): 9 s on 16 vCPUs (AMD EPYC).", "r²SCAN+SOC single point with density of states (13 atoms, 6×6×6 k-mesh, 12×12×12 k-mesh for the density of states): 76 s on 16 vCPUs (Intel Xeon).", "Together these used 42 vCPU-minutes."]}}